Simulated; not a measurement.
{"formula": "Cs3NbCl7", "space_group": "P4/mbm", "property": "electric field gradients and quadrupole couplings", "method": {"name": "r²SCAN+rVV10", "program": "dft", "known_error": "In our tests on 74 crystals, none a known magnet or with a U, 83 quadrupole couplings lay typically 10% from the measured ones, but small ones can be far off, and in four salts with nearly degenerate d orbitals Fe's Mössbauer splittings were mostly 1.6 to 3 times too large."}, "notes": ["The gradients are for atoms at rest. Vzz is the tensor's principal value of largest size. A coupling is the size of eQVzz/h, for the isotope's tabulated quadrupole moment Q (Stone, IAEA, INDC(NDS)-0833, 2021). A site's number counts its element's sites in the structure's order.", "The gradients are those of the magnetic state, whose order, uneven filling of the orbitals or slight distortion can give a site a gradient or an asymmetry that the structure's symmetry forbids. Where it makes a site's atoms differ, the largest is given. An NQR line leaves out the hyperfine field of that order, which would split it.", "The remaining notes are on the crystal's structure and ground state.", "Without a U, the gap in r²SCAN+rVV10 of a compound with moments on an open d shell can be several times too narrow.", "r²SCAN+rVV10 can choose the wrong magnetic order, or give one to a crystal that really has none."], "caution": "The crystal's structure or ground state is in some doubt; see the notes after the results.", "values": {"sites": {"Cs1": {"Vzz_1e21_V_per_m2": -5.84, "asymmetry": 0.0, "isotope": "133Cs", "quadrupole_coupling_size_MHz": 0.485, "highest_NQR_line_MHz": 0.104}, "Cs2": {"Vzz_1e21_V_per_m2": 0.44, "asymmetry": 0.5, "isotope": "133Cs", "quadrupole_coupling_size_MHz": 0.037, "highest_NQR_line_MHz": 0.008}, "Nb": {"Vzz_1e21_V_per_m2": 15.2, "asymmetry": 0.04, "isotope": "93Nb", "quadrupole_coupling_size_MHz": 117, "highest_NQR_line_MHz": 19.6}, "Cl1": {"Vzz_1e21_V_per_m2": 0.15, "asymmetry": 0.0, "Vzz_axis": "along c (towards a neighbouring Cs)", "isotope": "35Cl", "quadrupole_coupling_size_MHz": 0.296, "highest_NQR_line_MHz": 0.148}, "Cl2": {"Vzz_1e21_V_per_m2": 7.36, "asymmetry": 0.77, "Vzz_axis": "at right angles to c (towards a neighbouring Nb)", "isotope": "35Cl", "quadrupole_coupling_size_MHz": 14.5, "highest_NQR_line_MHz": 7.95}, "Cl3": {"Vzz_1e21_V_per_m2": 7.6, "asymmetry": 0.2, "Vzz_axis": "towards a neighbouring Nb", "isotope": "35Cl", "quadrupole_coupling_size_MHz": 15.0, "highest_NQR_line_MHz": 7.56}}}, "structure": {"cell": {"a": 10.024, "c": 7.146}, "sites": [["Cs", "2a", 0, 0, 0], ["Cs", "4h", 0.1774, 0.6774, 0.5], ["Nb", "2d", 0, 0.5, 0], ["Cl", "2b", 0, 0, 0.5], ["Cl", "4g", 0.1714, 0.6714, 0], ["Cl", "8k", 0.3798, 0.8798, 0.2383]], "relaxed_in": "r²SCAN+rVV10", "starting_structure": "a calculated one from the Alexandria database"}, "ground_state": {"method": "r²SCAN+rVV10", "program": "dft", "energy_above_hull_meV_per_atom": 37, "magnetic_order": "ferromagnetic", "kind_of_order_is_decided_in_this_method": false}, "notes_on_the_results": {"notes": ["By Löwdin's projections, Cl1's p orbital along the axis of Vzz holds 1.85 electrons, and the two across it 1.86 each on average; Cl2's p orbital along the axis of Vzz holds 1.72 electrons, and the two across it 1.84 each on average; Cl3's p orbital along the axis of Vzz holds 1.70 electrons, and the two across it 1.83 each on average. These counts move charge from anions to cations, so they compare only between sites with like neighbours, and to about 0.03 electron. In our tests an imbalance of under 0.2 electron followed the gradient poorly.", "The remaining notes are on the crystal's structure and ground state.", "The magnetic order is undecided, since the lowest states are too close to rank with confidence. The spins lie 7.1 Å or more apart and hardly couple, so they would be paramagnetic at all but the lowest temperatures.", "The gap depends on the order: in r²SCAN+rVV10 and on the same k-points, another state, with opposed spins and no net moment, has a gap that is 0.13 eV wider."]}, "run_times": {"this_property": ["r²SCAN+rVV10 single point with electric field gradients (22 atoms, 72 k-points, spin-polarised): 59 s on 16 vCPUs (Intel Xeon).", "r²SCAN+rVV10 single point (22 atoms, 72 k-points, spin-polarised): 30 s on 16 vCPUs (AMD EPYC).", "Together these used 24 vCPU-minutes."]}}